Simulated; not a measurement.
{"film": "amorphous In–Zn oxide (In:Zn = 5:1)", "defect": "one H in an oxygen vacancy", "method": "Plane-wave PAW DFT in VASP 6.6.1, with the potentials In_d, Ga_d_GW, Zn, O and H, at 450 eV, in a periodic amorphous cell of about 72 metal atoms, made self-consistent at the one k-point (¼, ¼, ¼). Each run begins with a rough one in PBEsol, which in a charged cell gives a BRMIX warning, as it starts from neutral atoms. Every run is a single point at a structure that r²SCAN relaxed in our DFT code, in a cell that a learned potential had quenched. A defect's structure is a minimum from a search about one site. It needn't be the lowest there, nor its charge the stable one. The cell has one defect for about 100 O, and a uniform background cancels any charge. Its O are matched to the perfect film's by the least movement, which also names any vacant site, and a distance from the defect is from the nearest of that site and its H. r²SCAN and LAK are meta-GGAs, and HSE06 is a screened hybrid. A quadrupole coupling, as NMR sees it, is C_Q = eQV_zz/h, where V_zz is the largest principal value in size of the electric field gradient at the nucleus, with the atoms at rest and no spin. η is that tensor's asymmetry, from 0 to 1, and near 1 the sign of C_Q means little. Q is 2.85783 for ²H, −25.58 for ¹⁷O, 772 for ¹¹⁵In, 107 for ⁷¹Ga and 122 for ⁶⁷Zn, in mb (Pyykkö, Mol. Phys. 116, 1328, 2018), the last good to 8%. The cores are frozen, so their polarisation is left out. The atoms described are any H, any hydroxyl's O, the nearest metal to any H on metal and, where electrons are trapped, the nearby metal or pair of metals whose spheres gain most s electrons in r²SCAN. Beside an H, those must also match the metals that hold the electrons in our DFT code. If that leaves no O or no metal, the most changed one is added, which is that within 4 Å whose 1s level the defect moves most, up or down. In, Ga and Zn count as bonded to O within 2.65, 2.35 and 2.5 Å, and to H within 2.45, 2.2 and 2.25, and H to O within 1.3.", "film's_making": "The film is modelled by 7 cubic, periodic and stoichiometric cells of 174 atoms, with no surface and no hydrogen of their own. A learned potential cooled each from a melt, at 30 K/ps from 1,900 to 700 K, at no pressure. Most compositions were cooled more slowly, but those like this one then tend to crystallise. 1 more of this film's cells was dropped for beginning to crystallise. r²SCAN relaxed the cells to zero pressure, though a cube keeps a shear stress of about 1 GPa, and aged them: it put a vacancy (neutral, and +2) or a proton at each O, or a hydride beside each metal atom, relaxed, undid that and relaxed again, and kept any form that was over 0.04 eV lower with no O–O or metal–metal bond. A wider search can still find lower ones. A sputtered or ALD film isn't made so, and its structure may differ.", "known_errors": "Against PySCF's r²SCAN with all electrons in 11 small molecules, the gradients at In, Ga and Zn were on average 10 to 12% too small with the usual potentials, and 2 to 4% with semicore ones, which free the next s and p shells. With either they were about 4% too small at O, and 3% too large at H. In four cells of amorphous InGaZnO₄, semicore potentials raised In's by 10%, Ga's by 9% and Zn's by 4%. No value here is corrected for that. In five defects' cells with the usual potentials, a cutoff of 600 eV or four k-points moved an element's in r²SCAN by under 1% on average. No larger cell was tried, and no second code has repeated a film.", "lab_check": "Against seven measured couplings of Zn, Ga and O in crystalline oxides and hydroxides, r²SCAN's median miss was 20%, which misses our bar of 15%, LAK's 20% and HSE06's 18%. r²SCAN's were 20 to 26% too small at three Ga, 43% at the one Zn, and up to 17% too large at three O. With semicore potentials, which we tried afterwards, its median miss was 18%. We found none at In or H, or in a film.", "series": "Quadrupole couplings: single H atoms in oxygen vacancies in amorphous In–Zn oxide (In:Zn = 5:1)", "cell": {"name": "cell 7, site 123", "atoms_with_no_defect": "In60 Zn12 O102", "side_Å": 13.26, "film's_density_g/cm³": 6.63}, "charge": "+1", "hydrogen_is": "H on metal", "metals_about_the_vacant_site_in_the_perfect_film": "In4", "atoms_within_4_Å_of_the_defect_or_described_below,_by_their_numbers_in_this_cell,_xyz_in_Å": "the vacant site: -0.47 -0.15 -0.30; H 173: 0.00 0.00 0.00; In 47: 1.19 -0.97 -0.92; In 27: -0.87 1.17 1.70; In 10: -1.96 -2.00 0.22; O 169: -2.72 -0.54 -1.20; O 78: 1.01 1.84 1.43; O 114: -0.16 -2.66 -0.77; O 115: 0.47 0.08 -2.79; O 79: -1.83 -0.66 1.96; O 124: -2.04 2.03 0.10; In 24: -1.63 0.11 -2.98; O 149: 2.95 -1.00 0.29; O 155: 0.51 -2.37 2.01; Zn 60: 1.66 1.64 -2.49; In 33: -3.75 0.72 0.18; Zn 68: 2.35 -1.78 2.00; O 100: 1.03 3.19 -1.49; Zn 64: 2.55 1.26 2.37; O 110: -1.91 2.11 -3.05; In 6: -1.00 3.45 -1.72; O 80: 2.57 -1.81 -2.33; O 77: 3.36 1.13 -1.71", "nuclei": [{"nucleus": "²H of atom 173", "is": "an H on metal", "neighbours_(and_how_many_O_each_metal_has)": "In at 1.79 Å (4 O), In at 2.24 Å (4 O); nearest O at 2.54 and 2.77 Å", "C_Q_MHz": {"r²SCAN": 0.063, "LAK": 0.065, "HSE06": 0.064}, "η": {"r²SCAN": 0.02, "LAK": 0.03, "HSE06": 0.02}}, {"nucleus": "¹⁷O of atom 115", "is": "the most changed O within 4 Å", "neighbours_(and_how_many_O_each_metal_has)": "Zn at 1.98 Å (4 O), In at 2.11 Å (5 O), In at 2.22 Å (6 O), In at 2.26 Å (4 O)", "from_the_defect_Å": 2.67, "in_the_perfect_film": "Zn at 1.98 Å (4 O), In at 2.13 Å (5 O), In at 2.16 Å (6 O), In at 2.25 Å (6 O)", "moved_from_there_Å": 0.09, "in_the_perfect_film_in_r²SCAN": {"C_Q_MHz": 1.81, "η": 0.35}, "C_Q_MHz": {"r²SCAN": -2.54, "LAK": -2.39, "HSE06": -2.63}, "η": {"r²SCAN": 0.36, "LAK": 0.3, "HSE06": 0.38}}, {"nucleus": "¹¹⁵In of atom 47", "is": "the nearest metal to an H on metal", "neighbours": "O at 2.14, 2.15, 2.16 and 2.26 Å; H at 1.79 Å; nearest metal Zn at 3.04 Å", "from_the_defect_Å": 1.79, "in_the_perfect_film": "O at 2.10, 2.11, 2.18, 2.25, 2.25 and 2.44 Å; nearest metal Zn at 2.99 Å", "moved_from_there_Å": 0.16, "in_the_perfect_film_in_r²SCAN": {"C_Q_MHz": -235, "η": 0.86}, "C_Q_MHz": {"r²SCAN": -318, "LAK": -317, "HSE06": -334}, "η": {"r²SCAN": 0.66, "LAK": 0.66, "HSE06": 0.66}}], "other_atoms_within_4_Å": {"columns": "the atom (and its neighbours), its distance from the defect in Å, C_Q in MHz in the perfect film in r²SCAN, the same here in r²SCAN, LAK and HSE06, and η here in r²SCAN", "rows": ["In 27 (4 O and 1 H, was 5 O) 2.24 164 -250 -249 -268 0.90", "In 10 (6 O) 2.44 154 175 174 184 0.37", "O 169 (In4) 2.46 0.81 -1.80 1.76 -1.92 0.98", "O 78 (In2Zn) 2.54 5.82 6.17 5.77 6.42 0.34", "O 114 (In4) 2.58 1.80 0.81 0.76 0.84 0.61", "O 79 (In3Zn) 2.69 -1.78 -2.61 -2.43 -2.76 0.98", "O 124 (In4, was In3) 2.71 2.64 2.53 2.43 2.63 0.71", "In 24 (5 O) 2.93 132 -329 -326 -347 0.66", "O 149 (In2Zn2) 3.13 -1.80 -2.12 -2.01 -2.28 0.43", "O 155 (In2Zn) 3.15 4.56 5.26 4.94 5.45 0.49", "Zn 60 (4 O) 3.41 -14.9 15.1 15.4 15.5 0.30", "In 33 (5 O) 3.43 280 193 192 205 0.36", "Zn 68 (4 O) 3.56 11.8 11.8 12.0 12.0 0.48", "O 100 (In3Zn) 3.67 1.29 1.48 1.39 1.52 0.76", "Zn 64 (4 O) 3.70 29.1 25.5 26.1 26.1 0.46", "O 110 (In3) 3.84 4.58 4.92 4.60 5.13 0.35", "In 6 (6 O, was 5 O) 3.90 302 301 298 316 0.83", "O 80 (In3Zn) 3.91 1.78 2.39 2.21 2.51 0.47", "O 77 (In3Zn) 3.93 2.87 -1.71 -1.55 -1.81 0.64"]}, "run_times": ["r²SCAN ground state, with core levels and field gradients, in VASP, 2 runs (174 atoms): 468 to 683 s each on 16 vCPUs (AMD EPYC, Intel Xeon).", "LAK ground state, with core levels and field gradients, in VASP (174 atoms): 604 s on 16 vCPUs (Intel Xeon).", "HSE06 ground state, with core levels and field gradients, in VASP (174 atoms): 2,593 s on 16 vCPUs (Intel Xeon)."]}